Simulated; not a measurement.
{"formula": "RbPbCl3", "space_group": "Pm-3m", "property": "Seebeck coefficient against doping and temperature", "of": {"carriers": "holes"}, "method": {"name": "Boltzmann equation at a constant relaxation time, on HSE06's bands with spin–orbit coupling, as our own script fitted them to its levels and r²SCAN's", "program": "The DFT code and BoltzTraP2 26.3.1", "known_error": "In our only tests with gaps over 1 eV in r²SCAN, on three oxides and TiCoSb, whose gaps reach 2.2 eV, it fell short of all 14 measured coefficients, typically by a third."}, "notes": ["BoltzTraP2 interpolated the bands from 43 k-points that symmetry leaves distinct, and misses further points near the edges by about 1 meV.", "Each mass is that of one parabolic band with as many holes and the same conductivity or Seebeck coefficient.", "While one sign of carrier conducts, the coefficient depends on how the relaxation time changes with energy, and not on its length. The second set of values has scattering in proportion to the density of states, which in doped crystals missed measurements by more, nearly always falling short, and sometimes had the wrong sign.", "The highest power factor is sought among the dopings of 10¹⁷ to 10²¹ per cm³ that give the coefficient the carriers' own sign, and leave the Fermi level within 0.5 eV of the gap.", "Doping only moves the Fermi level in the static crystal's bands, which is crude at 10²¹ per cm³. Phonon drag and polarons are left out, and whether the crystal can be so doped or so heated isn't calculated.", "The remaining notes are on the crystal's structure and ground state.", "Without spin–orbit coupling, the gap in r²SCAN+rVV10 of a halide of Tl or Pb is typically about 10% too narrow.", "With spin–orbit coupling a gap in r²SCAN+rVV10 is usually too narrow, so it needn't be nearer the real one than the gap without."], "caution": "Some of these results are doubtful; see the notes after them.", "structure": {"cell": {"a": 5.612}, "sites": [["Rb", "1a", 0, 0, 0], ["Pb", "1b", 0.5, 0.5, 0.5], ["Cl", "3c", 0, 0.5, 0.5]], "relaxed_in": "r²SCAN+rVV10", "starting_structure": "a calculated one from the Materials Cloud three-dimensional crystals database, as copied in the data set Massive Atomic Diversity"}, "values": {"net_doping_per_cm3": [1e+18, 1e+19, 1e+20, 1e+21], "seebeck_coefficient_microvolt_per_K": {"300 K": [265, 102, 29, null], "600 K": [357, 174, 59, null], "900 K": [416, 227, 88, null]}, "seebeck_coefficient_with_scattering_by_density_of_states_microvolt_per_K": {"300 K": [215, 64, 7, null], "600 K": [300, 121, 16, null], "900 K": [352, 164, 30, null]}, "conductivity_over_relaxation_time_1e18_per_ohm_m_s": {"300 K": [0.16, 1.5, 11, null], "600 K": [0.15, 1.4, 10, null], "900 K": [0.13, 1.3, 10, null]}, "undoped_seebeck_coefficient_microvolt_per_K": {"900 K": 74}, "undoped_seebeck_coefficient_with_scattering_by_density_of_states_microvolt_per_K": {"900 K": 178}, "undoped_conductivity_over_relaxation_time_1e18_per_ohm_m_s": {"900 K": 0.00049}, "undoped_carriers_of_each_sign_per_cm3": {"900 K": 2000000000000000.0}, "fermi_level_below_the_valence_band_top_eV": {"300 K": [-0.01, 0.09, 0.37, null], "600 K": [-0.08, 0.06, 0.36, null], "900 K": [-0.18, 0.02, 0.34, null]}, "conductivity_mass_in_electron_masses": {"300 K": [0.18, 0.19, 0.26, null], "600 K": [0.19, 0.2, 0.27, null], "900 K": [0.21, 0.22, 0.28, null]}, "seebeck_mass_in_electron_masses": {"300 K": [0.17, 0.17, 0.21, null], "600 K": [0.17, 0.18, 0.21, null], "900 K": [0.18, 0.19, 0.22, null]}, "highest_power_factor_over_relaxation_time_1e10_W_per_m_K2_s": {"300 K": 1.6, "600 K": 4.4, "900 K": 8.1}, "doping_at_that_power_factor_per_cm3": {"300 K": 6e+18, "600 K": 2e+19, "900 K": 4e+19}, "seebeck_coefficient_at_that_power_factor_microvolt_per_K": {"300 K": 134, "600 K": 134, "900 K": 126}, "gap_of_these_bands_eV": 1.35}, "ground_state": {"method": "r²SCAN+rVV10", "program": "dft", "energy_above_hull_meV_per_atom": 91, "magnetic_order": "none"}, "notes_on_the_results": {"notes": ["The bands are r²SCAN's, corrected by a fit to HSE06's own levels at 31 k-points. Near the edges the fit misses a point that is left out of it by about 1 meV, on average.", "The bands have a gap of 1.35 eV, against a gap of 1.05 eV in r²SCAN with spin–orbit coupling.", "Within 0.3 eV of their top, the valence bands have maxima at R (one valley). Valleys with a barrier of under 15 meV between them count as one.", "The undoped values hang on the gap, and the coefficient above all on the assumption that electrons and holes have the same relaxation time. At 900 K they hold only for a perfect crystal, since a real one's defects can outnumber so few carriers. At 300 and 600 K the gap is too wide for the sums to give them.", "A null Seebeck coefficient at one doping is where the Fermi level would lie over 0.5 eV beyond the gap, which wasn't calculated.", "The remaining notes are on the crystal's structure and ground state.", "Another structure of this formula, one built by analogy with a form of RbPbI₃, in space group Pnma, lies 72 meV per atom below the crystal."]}, "run_times": {"this_property": ["r²SCAN single point, 2 runs (5 atoms): 7 s (54 k-points) and 8 s (256 k-points) on 4 vCPUs (AMD EPYC).", "r²SCAN single point with band energies, 2 runs (5 atoms, 54 k-points): 7 s (bands at 11 k-points) and 9 s (bands at 36 k-points) on 4 vCPUs (AMD EPYC).", "r²SCAN+SOC single point with band energies, 5 runs (5 atoms, 54 k-points): from 11 s (bands at 2 k-points) to 21 s (bands at 31 k-points) on 4 vCPUs (Intel Xeon), summing to 78 s.", "Gaussian-process model of a hybrid's correction to the bands, 2 runs: 1 s each on 4 vCPUs (Intel Xeon).", "HSE06+SOC single point with band energies (5 atoms, 32 k-points, bands at 25 k-points, light settings): 48 s on 16 vCPUs (Intel Xeon).", "BoltzTraP2, band interpolation and Boltzmann transport (5 atoms, 2 bands, 43 irreducible k-points): 5 s on 4 vCPUs (Intel Xeon).", "BoltzTraP2, band interpolation and search for valleys (5 atoms, 2 bands, 43 irreducible k-points): 4 s on 4 vCPUs (Intel Xeon).", "Together these used 21 vCPU-minutes."]}}